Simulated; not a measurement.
{"formula": "Mn3Ru3ZnP4", "space_group": "P-6m2", "property": "surface energy and work function", "of": {"face": "(0 0 0 1)", "terminations": ["Ru3P3, with Mn3ZnP at 1.65 Å beneath it as cut", "Mn3ZnP, with Ru3P3 at 1.65 Å beneath it as cut"]}, "method": {"name": "r²SCAN on a slab", "program": "dft", "known_error": "In our r²SCAN tests on four faces of Fe and Ni, work functions were 0.25 to 1.0 eV too low, and Fe's mean surface energy matched measurement; other magnets' are untested."}, "notes": ["The slab was started in the crystal's magnetic order, and no other was tried at the face.", "The surface stress is rough: in our test on one face of a metal, it went from 0.8 to 1.9 N/m with the mesh and the thickness.", "The moments are sizes, for each element's outermost atoms, however deep those lie. Each is within a sphere whose radius is about 0.4 of its atom's shortest bond, so a change in that bond at the face changes the value by that alone.", "The slab's two sides differ, so its energy and stress are their means, and any pair of numbers is in the order of the terminations.", "The slab is bare and stoichiometric. A learned potential (PET-OMat) chose its cut and starting positions, from which r²SCAN relaxed it, with its middle held. A reconstruction may have been missed, and no other thickness was tried.", "The remaining notes are on the crystal's structure and ground state.", "r²SCAN can give a metal moments that are too large, or that the real one lacks, and can choose the wrong order."], "structure": {"cell": {"a": 7.172, "c": 3.29}, "sites": [["Mn", "3j", 0.5433, 0.4567, 0], ["Ru", "3k", 0.1959, 0.8041, 0.5], ["Zn", "1a", 0, 0, 0], ["P", "1c", "1/3", "2/3", 0], ["P", "3k", 0.8244, 0.1756, 0.5]], "relaxed_in": "r²SCAN", "starting_structure": "a calculated one from the Open Quantum Materials Database", "slab": {"atoms": 44, "thickness_A": 13.2, "surface_cell": {"a": 7.17, "b": 7.17, "gamma": 60.0}}}, "values": {"mean_surface_energy_J_per_m2": 1.59, "work_function_eV": [5.13, 3.91], "mean_tensile_surface_stress_averaged_over_directions_N_per_m": -1.0, "outer_atoms_move_out_from_slab_middle_A": [{"Ru": -0.29, "P": -0.05}, {"Mn": -0.03, "Zn": -0.39, "P": 0.08}], "moment_within_spheres_of_topmost_atoms_μB": [{"Mn": 3.07}, {"Mn": 3.69}], "their_moment_within_spheres_in_the_crystal_μB": [{"Mn": 3.1}, {"Mn": 3.1}]}, "ground_state": {"method": "r²SCAN", "program": "dft", "energy_above_hull_meV_per_atom": 67, "magnetic_order": "antiferromagnetic"}, "notes_on_the_results": {"notes": ["The cut breaks 13.5 Mn–P (2.43 Å), 13.5 Mn–Ru (2.82 Å), 6.7 Ru–P (2.37 Å), 6.7 Ru–Zn (2.94 Å) and 6.7 Zn–P (2.73 Å) bonds per nm², for the two new faces together.", "Another cut of this face gives 1.5 J/m², as the mean of its two sides."]}, "run_times": {"this_property": ["The learned potential PET-OMat, first guess at the structure, which DFT may not use (22 atoms): 9 s on 4 vCPUs (AMD EPYC).", "The learned potential PET-OMat, screening and relaxations of candidate slabs, 4 runs: from 40 s (at most 96 atoms, 1 face) to 3.2 min (at most 96 atoms, 5 faces) on 16 vCPUs, summing to 6.1 min.", "r²SCAN relaxation in a fixed cell, 4 runs (spin-polarised, cell with vacuum): from 2.1 min (44 atoms, 36 k-points, 6 steps) to 3.8 min (66 atoms, 18 k-points, 6 steps) on 16 vCPUs (Intel Xeon), summing to 12 min.", "r²SCAN single point, 7 runs (spin-polarised): from 30 s (22 atoms, 640 k-points) to 8.2 min (66 atoms, 45 k-points, cell with vacuum) on 16 vCPUs, summing to 20 min.", "Together these used 10 vCPU-hours.", "These runs were for 4 cuts of its faces together."]}}